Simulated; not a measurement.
{"formula": "BiFeO3", "space_group": "P4mm", "property": "dielectric response", "method": {"name": "PBEsol+U (U = 3.5 eV on Fe) perturbation theory, at 0 K, in its magnetic order", "program": "dft", "known_error": "In our tests of PBEsol on magnetic insulators, nearly all with a U, the electronic permittivity was typically 17% above the measured one (17 crystals, whose mean errors ran from 5 to 40%), and the static one typically 15% off, mostly too high, and at worst by about 43% (19, many measured at room temperature)."}, "notes": ["The indices and the reflectance, at normal incidence, hold well below the gap and above the vibrations, and the polarisability is by Clausius and Mossotti's relation. A single permittivity is a mean over directions, and the single index and the reflectance follow from the mean electronic permittivity. The principal indices are listed lowest first, and the birefringence is their spread.", "Tensors have x along a and y in the plane of a and b, and a Born tensor is that of the atom at its site's listed position, with a row for each direction of the field. An element's sites are numbered in the structure's order.", "The listed frequencies are harmonic, at Γ and transverse, with each degenerate set given once, and a negative one is imaginary. Stability away from Γ wasn't calculated.", "The values leave out spin–orbit coupling.", "The remaining notes are on the crystal's structure and ground state.", "In our tests on oxides, the gap in r²SCAN with a U missed measured ones by 0.5 eV on average, and was about as often too wide as too narrow.", "With spin–orbit coupling a gap in r²SCAN+U is usually too narrow, so it needn't be nearer the real one than the gap without.", "r²SCAN+U can choose the wrong magnetic order, or give one to a crystal that really has none."], "structure": {"cell": {"a": 3.721, "c": 4.788}, "sites": [["Bi", "1a", 0, 0, 0], ["Fe", "1b", 0.5, 0.5, 0.4299], ["O", "1b", 0.5, 0.5, 0.8123], ["O", "2c", 0.5, 0, 0.2826]], "relaxed_in": "r²SCAN+U (U = 2.5 eV on Fe)", "starting_structure": "a calculated one from the Open Quantum Materials Database"}, "values": {"static_permittivity": null, "electronic_permittivity": 7.41, "ionic_permittivity": null, "refractive_index": 2.72, "principal_refractive_indices": [2.63, 2.766, 2.766], "birefringence": 0.136, "reflectance_below_the_gap": 0.214, "electronic_polarisability_Å3_per_formula_unit": 10.7, "static_permittivity_tensor": null, "electronic_permittivity_tensor": [[7.65, 0, 0], [0, 7.65, 0], [0, 0, 6.92]], "born_charges_e": [{"site": "Bi", "mean": 4.75, "tensor": [[5.37, 0, 0], [0, 5.37, 0], [0, 0, 3.51]]}, {"site": "Fe", "mean": 3.29, "tensor": [[2.97, 0, 0], [0, 2.97, 0], [0, 0, 3.91]]}, {"site": "O1", "mean": -2.79, "tensor": [[-2.53, 0, 0], [0, -2.53, 0], [0, 0, -3.29]]}, {"site": "O2", "mean": -2.63, "tensor": [[-3.06, 0, 0], [0, -2.76, 0], [0, 0, -2.07]]}], "infrared_active_frequencies_cm-1": [-52, 199, 224, 350, 405, 583, 620], "permittivity_that_each_adds": null, "other_optical_frequencies_cm-1": [324], "highest_polar_longitudinal_frequency_cm-1": 681}, "measured": ["Measured on BiFeO3 (rhombohedral R3c): highest zone-centre phonon 525 cm⁻¹ (bulk sample, E mode, Raman spectroscopy).", "Measured on BiFeO3 (R3c): refractive index 2.6 (film, at 635 nm, approximate, on quartz, grown at 700 °C, transmission).", "Measured on FeBiO3 (R3c): size of the birefringence 0.34 (at 550 nm, optically negative, 297 K, retardation measured on an oblique cut)."], "ground_state": {"method": "r²SCAN+U", "program": "dft", "energy_above_hull_meV_per_atom": 19, "magnetic_order": "antiferromagnetic"}, "notes_on_the_results": {"notes": ["Perturbation theory here doesn't take r²SCAN+U with spin, so the crystal was relaxed again in PBEsol+U, with a U of 3.5 eV on Fe. These results are for that crystal, and the structure that is given is the one from which it began. The new cell is 1.1% smaller, and its gap on the k-mesh is 1.71 eV.", "The static permittivity is too unsure to count as a result. A vibration at Γ is imaginary, at 52i cm⁻¹, so in PBEsol+U the crystal would distort, unless zero-point motion or heat holds it. The ions' response holds only at a minimum. Moving the atoms along the vibration at 52i cm⁻¹ would lower the space group to Cm or Pm, or further, depending on how its components are combined. From the electrons and the real vibrations alone, the static permittivity would be 15.3 in the plane of a and b and 13.7 along c, with a mean of 14.8.", "The lowest optical vibration's kinetic energy is 60% O, 26% Bi and 14% Fe, and the highest one's 87% O and 13% Fe.", "By site, the lowest vibration's kinetic energy is 52% O1, 26% Bi and 14% Fe.", "The remaining notes are on the crystal's structure and ground state.", "Another structure of this formula, a measured one (COD 2102909) in space group R3c, lies 15 meV per atom below the crystal."]}, "run_times": {"this_property": ["PBEsol+U single point (10 atoms, 72 k-points, spin-polarised): 4 s on 4 vCPUs (AMD EPYC).", "PBEsol+U relaxation (10 atoms, 72 k-points, spin-polarised, 9 steps): 20 s on 4 vCPUs (AMD EPYC).", "PBEsol+U relaxation (10 atoms, 288 k-points, spin-polarised, 2 steps): 6 s on 16 vCPUs (AMD EPYC).", "PBEsol+U single point with band energies, 2 runs (10 atoms, 288 k-points, spin-polarised): 9 s (bands at 6 k-points) and 17 s (bands at 54 k-points) on 4 vCPUs (AMD EPYC).", "PBEsol+U DFPT Γ-point phonons, permittivity and Born charges with their ground state (10 atoms, 108 k-points, 144-point k-mesh for the field's response in a reduced basis, spin-polarised): 5.3 min on 16 vCPUs (AMD EPYC).", "Together these used 90 vCPU-minutes."]}}